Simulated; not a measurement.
{"step": "SiH2CH3* → SiHCH3* + H*", "face": "C49-TiSi₂(021)", "about": "Part of a network of reactions for the thermal atomic layer deposition of TiSi2 on itself. The slab was cut from the crystal at rev-vdW-DF2's lattice (a = 3.537, b = 13.585, c = 3.572 Å), and is 8.6 Å thick, with its lowest 56% of atoms held and Si outermost. In rev-vdW-DF2 it had the lowest surface energy, by only 0.1%, of 34 endings of 9 low-index faces that aren't polar, each in its smallest cell, at chemical potentials midway between those of the film's equilibria with its two neighbouring solids. In rev-vdW-DF2's tests of this slab with Cl, CO and an adatom, a finer k-mesh than the energies' moved an energy of adsorption by up to 0.010 eV (0.7%), a wider cell (where the site was the same) by 0.01 eV (0.8%), and more held layers by 0.04 eV (3.3%), where the percentages are of those energies' mean size. By rev-vdW-DF2's static energies this ending would take up more Si even at the film's Si-poor limit, so a lone fragment here binds to a face that would probably be partly covered. The solid TiSi2 of a cycle's reactions is the usual form, against which this one's static energy is -0.015 eV an atom in rev-vdW-DF2. The film is taken to be this form of the crystal, though it may grow in another, or be amorphous.", "method": "Plane-wave PAW DFT in our DFT code. rev-vdW-DF2 made the structures and vibrations, from starts that learned potentials proposed, and r²SCAN+rVV10, optB88-vdW and RPBE are single points on those structures. optB88-vdW is close kin to rev-vdW-DF2, so their agreement shows little, and RPBE has no dispersion, so it binds large fragments too weakly. A star marks what is adsorbed. Each fragment is alone in its cell on a clean face, where a film that grows is crowded and rough. Energies are electronic, with no zero-point energy unless they say so. The slab is Ti30Si60, with its lowest 50 atoms held, in a cell of 1.36 nm² by 25 Å, with a dipole correction. Its k-mesh is 2×2 shifted for structures and 3×3 for energies, which are extrapolated from a Gaussian smearing of 0.2 eV. Each energy had a search for lower electronic states. rev-vdW-DF2's also tested for a magnet, and the other methods have spin only where it found one. Wavenumbers are with the slab held still, so by the reduced mass the stretch of a bond to one of its atoms is too low, by up to about half where that atom is much the lighter. Reactants and products are each at their lowest found, and apart, from runs that aren't among those timed here. Atoms count as bonded within 1.22 times the sum of their covalent radii plus 0.1 Å, and hollows of different stacking aren't told apart.", "search": "The learned potential PET-MAD began 18 scans and 40 guesses with the bonds half made, and refined the lowest, which it also tried at 24 other places. Another learned potential climbed from 32 copies of the lowest tops. DFT tried 4 of the lowest paths, and a lower one may exist. Moves between sites and conformers are taken to be faster than the step. One calculator jumped between all these structures, which is the likely cause of any warning on its trajectory's energy.", "known_errors": ["Against 15 barriers of small molecules on Ru, Rh, Ir and NiAl, derived from measurements (three are those of functionals that match molecular beams, one of them RPBE), the mean absolute error was 0.41 eV (46% of the mean size) in rev-vdW-DF2, 0.50 (55%) in r²SCAN+rVV10, 0.35 (39%) in optB88-vdW and 0.16 (18%) in RPBE. On average rev-vdW-DF2 put the 7 from the gas 0.56 eV (77%) too low, the 5 splittings on the surface 0.29 eV (31%) too low and the 3 recombinations 0.28 eV (22%) too high. In rev-vdW-DF2, 29 differences between them of over 0.2 eV (0.87 on average) were 58% off, and 86% had the right sign. So rev-vdW-DF2 missed our pass mark (0.2 eV and 25%, with differences under 50% off and 85% right in sign). RPBE met it. Trends between faces are barely tested. No measured case had a halogen, a precursor or a large ligand, or was on Mo or a silicide.", "A random 162 steps were searched again on PET-MAD alone, about three times as hard and from another seed. In rev-vdW-DF2 its top was over 0.1 eV lower (about 14% of a typical barrier) in 24, and that much higher in 11. Only 10 of the lower ones were converged saddles that lead to the products, and those were at most 0.5 eV lower.", "As a test of the program alone, VASP made r²SCAN+rVV10 single points on the same structures for 1099 steps of smaller fragments without spin. Its barriers differed from our DFT code's by a mean 0.004 eV (0.6% of their mean size), and by at most 0.03."], "outcome": "The top is a saddle that was converged on DFT's forces, with a negative curvature along its mode. DFT relaxations from its two sides gave the structures before and after it. Those could stop at 0.05 eV/Å, so either may be a shelf and no true minimum.", "top_above_the_reactants_eV": {"rev-vdW-DF2": 0.38, "r²SCAN+rVV10": 0.41, "optB88-vdW": 0.47, "RPBE": 0.46, "range": "0.09 eV, 21% of their mean size (0.09 eV without RPBE)"}, "reaction_energy_eV": {"rev-vdW-DF2": -0.07, "r²SCAN+rVV10": -0.2, "optB88-vdW": 0.02, "RPBE": -0.02, "range": "0.22 eV, of values near zero (0.22 eV without RPBE)", "signs": "too near zero to tell"}, "rates": {"about": "By transition-state theory, at kT/h over the highest in free energy of the top and the two sides, with no tunnelling, diffusion or count of equivalent paths. Where two fragments meet, a constant is per site, and is to be multiplied by both coverages. The adsorbate's atoms vibrate harmonically on a rigid slab, with imaginary modes and those under 50 cm⁻¹ raised to that, which understates the entropy of what is loosely bound.", "°C": [200, 300, 400], "forward": {"rev-vdW-DF2_zero_point_change_to_the_top_eV": -0.09, "rev-vdW-DF2_prefactor_over_the_top_at_300_°C_per_s": "4.0e+12", "log10_rate_constant_per_s": {"rev-vdW-DF2": [9.5, 10.1, 10.5], "r²SCAN+rVV10": [9.1, 9.8, 10.2], "optB88-vdW": [8.5, 9.2, 9.8], "RPBE": [8.7, 9.4, 9.9], "range": [1.0, 0.9, 0.7], "range_without_RPBE": [1.0, 0.9, 0.7]}}, "backward": {"rev-vdW-DF2_zero_point_change_to_the_top_eV": -0.04, "rev-vdW-DF2_prefactor_over_the_top_at_300_°C_per_s": "5.4e+12", "log10_rate_constant_per_s": {"rev-vdW-DF2": [8.4, 9.2, 9.8], "r²SCAN+rVV10": [6.6, 7.7, 8.5], "optB88-vdW": [8.3, 9.1, 9.7], "RPBE": [8.0, 8.9, 9.5], "range": [1.8, 1.5, 1.3], "range_without_RPBE": [1.8, 1.5, 1.3]}}}, "in_rev-vdW-DF2": {"apart": {"SiH2CH3*": "Si to 1 Si and 1 Ti; H to 1 Ti", "SiHCH3*": "Si to 2 Si and 2 Ti; H to 1 Ti", "H*": "H to 1 Si"}, "along_the_path": {"before": {"eV_against_the_top_on_the_structures_mesh": -0.02, "parting_Si5–H6_Å": 1.6, "bonded": "Si to 1 Si and 2 Ti; H to 1 Ti (×2)"}, "top": {"eV_against_the_top_on_the_structures_mesh": 0.0, "parting_Si5–H6_Å": 1.83, "bonded": "Si to 1 Si and 2 Ti; H to 1 Si and 1 Ti; H to 1 Ti"}, "after": {"eV_against_the_top_on_the_structures_mesh": -0.08, "parting_Si5–H6_Å": 2.5, "bonded": "Si to 1 Si and 2 Ti; H to 1 Si and 1 Ti; H to 1 Ti"}}, "at_the_top": {"bonds_to_the_slab_Å": {"Si5–Si(s)": [2.3], "Si5–Ti(s)": [2.64, 2.81], "H6–Si(s)": [1.9], "H6–Ti(s)": [1.91], "H7–Ti(s)": [1.94]}, "own_bonds_Å": {"C1–H2": 1.1, "C1–H3": 1.1, "C1–H4": 1.1, "C1–Si5": 1.88, "Si5–H6": 1.83, "Si5–H7": 1.59}, "bader_charge_e": -0.44, "bader_charges_e": {"C1": -0.7, "H2": 0.03, "H3": 0.03, "H4": 0.03, "Si5": 1.26, "H6": -0.44, "H7": -0.66}, "work_function_eV": {"clean": 4.95, "with_it": 4.51}, "d_band_centre_of_the_bonded_atoms_when_clean_eV": 1.01, "largest_move_of_a_slab_atom_Å": 0.69, "wavenumbers_cm-1": "286i 91 122 141 185 243 307 467 692 695 750 762 1193 1226 1285 1399 1401 1605 2945 3025 3038", "structure_Å": "C1 0.00 0.00 2.89; H2 1.00 -0.32 3.21; H3 -0.71 -0.82 3.09; H4 -0.30 0.88 3.48; Si5 0.02 0.39 1.06; H6 0.05 -1.35 0.51; H7 -1.49 0.80 0.83; Ti(s) 1.04 -0.85 -1.04; Ti(s) -1.59 1.44 -0.99; Si(s) 1.31 2.07 0.15; Si(s) -0.65 -2.86 -0.42"}}, "run_times": ["a search for a fragment's poses with the learned potential PET-MAD (97 atoms): 400 s on 16 vCPUs (Intel Xeon).", "a search for a step's saddles with the learned potential PET-MAD (97 atoms): 1,518 s on 16 vCPUs (AMD EPYC).", "rev-vdW-DF2 search for a saddle and its ends in our DFT code, with the learned potential PET-MAD choosing the steps, 2 runs (97 atoms): 678 to 2,889 s each on 16 vCPUs (Intel Xeon).", "rev-vdW-DF2 relaxation of a slab in our DFT code (90 atoms): 52 s on 16 vCPUs (Intel Xeon).", "rev-vdW-DF2 single point on a slab in our DFT code, with a search for lower electronic states, 3 runs (90 to 97 atoms): 31 to 392 s each on 16 vCPUs (AMD EPYC, Intel Xeon).", "r²SCAN+rVV10 single point on a slab in our DFT code, with a search for lower electronic states, 2 runs (90 to 97 atoms): 119 to 207 s each on 16 vCPUs (AMD EPYC).", "optB88-vdW single point on a slab in our DFT code, with a search for lower electronic states, 2 runs (90 to 97 atoms): 33 to 98 s each on 16 vCPUs (AMD EPYC).", "RPBE single point on a slab in our DFT code, with a search for lower electronic states, 2 runs (90 to 97 atoms): 44 to 58 s each on 16 vCPUs (AMD EPYC).", "searches for saddles and their ends with a learned potential, and not DFT (97 atoms): 19 s on one shared H100.", "rev-vdW-DF2 force constants of an adsorbate by finite differences in our DFT code, 2 runs (97 atoms): 297 to 570 s each on 16 vCPUs (AMD EPYC)."]}